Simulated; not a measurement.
{"formula": "Cs2TiF5", "space_group": "Pmmm", "property": "refractive index and optical absorption", "method": {"name": "r²SCAN+U by independent particles, moved to HSE06's gap, without excitons, local fields, phonons or spin–orbit coupling", "program": "dft", "known_error": "We have no test on magnets, and in our tests on 54 other crystals with direct gaps over 1.2 eV, it missed the refractive index measured below the gap by 3% on average."}, "notes": ["In a magnet one shift for all transitions is crude, and those within an ion's own shell, which colour many such crystals, are missing.", "The onsets share the error of HSE06's gap. In our tests on 44 magnetic insulators of 3d metals, HSE06 missed the measured gap, mostly an edge of absorption, by 0.7 eV on average, and was usually too wide.", "The remaining notes are on the crystal's structure and ground state.", "In our tests on five chlorides and bromides, the gap in r²SCAN with a U was up to 1.5 eV too narrow. We have tested no fluoride, whose gap may be several eV too narrow.", "r²SCAN+U can choose the wrong magnetic order, or give one to a crystal that really has none.", "A U can give moments to a compound with one d electron that really has none, as it does the metal SrVO₃, and VO₂, whose ions really pair.", "With a U, an order of the d orbitals can distort a crystal far more than it really does."], "caution": "Some of these results are doubtful; see the notes after them.", "values": {"refractive_index_at_long_wavelengths": 1.47, "electronic_permittivity": 2.15, "refractive_index_at_589_nm": 1.48, "refractive_index_at_589_nm_by_polarisation": {"along a": 1.46, "along b": 1.48, "along c": 1.48}, "birefringence_at_long_wavelengths": 0.016, "birefringence_at_589_nm": 0.016, "abbe_number": 72, "onset_of_direct_absorption_at_1_per_μm_eV": 5.23, "onset_above_band_gap_eV": 1.97, "onset_of_direct_absorption_at_10_per_μm_eV": 7.99, "direct_absorption_at_589_nm_per_μm": 0, "efficiency_of_an_ideal_solar_cell_0.5_μm_thick_by_direct_absorption_percent": 0.0}, "structure": {"cell": {"a": 4.1, "b": 6.528, "c": 6.689}, "sites": [["Cs", "1a", 0, 0, 0], ["Cs", "1g", 0, 0.5, 0.5], ["Ti", "1d", 0.5, 0, 0.5], ["F", "1c", 0, 0, 0.5], ["F", "4v", 0.5, 0.2069, 0.289]], "relaxed_in": "r²SCAN+U (U = 1.4 eV on Ti)", "starting_structure": "a calculated one, made by putting other elements into a structure from the Materials Project or the Crystallography Open Database and relaxing it with the learned potential PET-OMat"}, "ground_state": {"method": "r²SCAN+U", "program": "dft", "energy_above_hull_meV_per_atom": 0, "magnetic_order": "antiferromagnetic"}, "notes_on_the_results": {"notes": ["Every transition is moved up by 1.24 eV, which makes the least direct gap 3.27 eV, as in HSE06. That is also its band gap.", "The transition across r²SCAN+U's least direct gap is forbidden or nearly so: its Kane energy 2|p|²/m is under 0.01 eV. No transition at that point up to 3.0 eV higher has a mean Kane energy of 1 eV.", "Direct absorption that is under 1 per μm, but can still matter in a thick piece, begins at the least direct gap of 3.27 eV.", "Some polarisation reaches 1 per μm at 5.21 eV, but from 5.48 to 7.74 eV none does, and only at 7.90 eV do they all. By axis, it is first reached at 5.21 eV along a, 7.74 eV along b and 7.87 eV along c. In between, the strongest absorption falls back to 0.09 per μm, at 6.04 eV.", "Up to 10 eV, the mean ε₂, smoothed by 0.1 eV, has peaks of 0.16 at 5.3 eV, 1.1 at 8.2 eV and 1.2 at 8.8 eV.", "A weaker band lies below the main absorption, and the onset at 1 per μm may be either's.", "The remaining notes are on the crystal's structure and ground state.", "The crystal's relaxation began in space group P4/mmm with 8 atoms in the primitive cell, and didn't keep that symmetry."]}, "run_times": {"this_property": ["HSE06 single point with band energies (16 atoms, 36 k-points, bands at 4 k-points, spin-polarised): 30 s on 16 vCPUs (AMD EPYC).", "r²SCAN+U single point with independent-particle optics (16 atoms, 120 k-points, 60-point k-mesh for the optics, 142 bands, k·p interpolation between the k-points, spin-polarised): 52 s on 16 vCPUs (AMD EPYC).", "r²SCAN+U single point with independent-particle optics (16 atoms, 120 k-points, 1 k-point for the optics, 37 empty bands, spin-polarised): 23 s on 16 vCPUs (AMD EPYC).", "Together these used 28 vCPU-minutes."]}}